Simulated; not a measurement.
{"formula": "La6Ir2Pt", "space_group": "P-31m", "property": "electric field gradients and quadrupole couplings", "method": {"name": "r²SCAN", "program": "dft", "known_error": "These runs use's own PAW data, which differ from the ground state's."}, "notes": ["The gradients are for atoms at rest. Vzz is the tensor's principal value of largest size. A coupling is the size of eQVzz/h, for the isotope's tabulated quadrupole moment Q (Stone, IAEA, INDC(NDS)-0833, 2021).", "Spin–orbit coupling is left out, which can move the gradients at and beside Ir and Pt. In our tests it moved some heavy elements' by next to nothing, and Bi's in Bi₂Se₃ by over half.", "We haven't compared a gradient at Pt with measurement, so the known error doesn't cover it."], "caution": "Some of these results are doubtful; see the notes after them.", "values": {"sites": {"La": {"Vzz_1e21_V_per_m2": -9.07, "asymmetry": 0.88, "isotope": "139La", "quadrupole_coupling_size_MHz": 45.2, "highest_NQR_line_MHz": 8.87}, "Ir": {"Vzz_1e21_V_per_m2": -2.82, "asymmetry": 0.0, "Vzz_axis": "along c", "isotope": "191Ir", "quadrupole_coupling_size_MHz": 55.7, "highest_NQR_line_MHz": 27.8}, "Pt": {"Vzz_1e21_V_per_m2": 4.56, "asymmetry": 0.0}}}, "structure": {"cell": {"a": 7.18, "c": 6.828}, "sites": [["La", "6k", 0.3329, 0, 0.2339], ["Ir", "2c", "1/3", "2/3", 0], ["Pt", "1b", 0, 0, 0.5]], "relaxed_in": "r²SCAN", "starting_structure": "a calculated one from the Alexandria database"}, "ground_state": {"method": "r²SCAN", "program": "dft", "energy_above_hull_meV_per_atom": 34, "magnetic_order": "none"}, "notes_on_the_results": {"notes": ["By Löwdin's projections in the DFT code, Ir's d orbitals hold 8.08 electrons, and dxy + dx²−y² − (dxz + dyz)/2 − dz² is 0.00, with z along the axis of Vzz. These counts move charge from anions to cations, so they compare only between sites with like neighbours, and to about 0.03 electron. A positive imbalance makes Vzz more positive, but uneven p orbitals, which aren't counted, often outweigh it.", "The gradient at Pt is what is left of large parts that cancel.", "The gradient at Ir is less sure than the known error says.", "At La and Pt, a coarser mesh of k-points may change the gradient by up to a quarter, or by 0.04 × 10²¹ V/m² where it is small.", "Where the asymmetry is near 1, Vzz's sign and axis say little."]}, "run_times": {"this_property": ["r²SCAN single point with electric field gradients (9 atoms, 1,452 k-points): 2.1 min on 4 vCPUs (Intel Xeon).", "r²SCAN single point with electric field gradients on a coarser k-mesh as a check (9 atoms, 768 k-points): 2.0 min on 4 vCPUs (Intel Xeon).", "r²SCAN single point (9 atoms, 392 k-points): 28 s on 4 vCPUs (AMD EPYC).", "Together these used 18 vCPU-minutes."]}}